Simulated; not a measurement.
{"formula": "NaLiHfTe3", "space_group": "P2_1/m", "property": "electric field gradients and quadrupole couplings", "method": {"name": "r²SCAN+rVV10", "program": "dft", "known_error": "In our tests on 74 crystals, 83 quadrupole couplings of various elements lay typically 10% from the measured ones, and within 25% four times in five, though small ones can be far off."}, "notes": ["The gradients are for atoms at rest. Vzz is the tensor's principal value of largest size. A coupling is the size of eQVzz/h, for the isotope's tabulated quadrupole moment Q (Stone, IAEA, INDC(NDS)-0833, 2021). A site's number counts its element's sites in the structure's order.", "Spin–orbit coupling is left out, which can move the gradients at and beside Hf and Te. In our tests it moved some heavy elements' by next to nothing, and Bi's in Bi₂Se₃ by over half.", "The remaining notes are on the crystal's structure and ground state.", "Without spin–orbit coupling, a narrow gap in r²SCAN+rVV10 of a compound of Sb, Te, Hg or Tl can be too wide as well as too narrow.", "With spin–orbit coupling a gap in r²SCAN+rVV10 is usually too narrow, so it needn't be nearer the real one than the gap without."], "caution": "Some of these results are doubtful; see the notes after them.", "values": {"sites": {"Na": {"Vzz_1e21_V_per_m2": 0.48, "asymmetry": 0.5, "Vzz_axis": "towards a neighbouring Te", "isotope": "23Na", "quadrupole_coupling_size_MHz": 1.21, "highest_NQR_line_MHz": 0.629}, "Li": {"Vzz_1e21_V_per_m2": -0.034, "asymmetry": 0.39, "isotope": "7Li", "quadrupole_coupling_size_MHz": 0.033, "highest_NQR_line_MHz": 0.017}, "Hf": {"Vzz_1e21_V_per_m2": -4.82, "asymmetry": 0.24, "isotope": "177Hf", "quadrupole_coupling_size_MHz": 393, "highest_NQR_line_MHz": 83.7}, "Te1": {"Vzz_1e21_V_per_m2": 3.89, "asymmetry": 0.49}, "Te2": {"Vzz_1e21_V_per_m2": -8.0, "asymmetry": 0.59}, "Te3": {"Vzz_1e21_V_per_m2": 4.78, "asymmetry": 0.87}}}, "structure": {"cell": {"a": 8.126, "b": 4.14, "c": 10.394, "beta": 106.22}, "sites": [["Na", "2e", 0.2151, 0.25, 0.1791], ["Li", "2e", 0.4244, 0.25, 0.9055], ["Hf", "2e", 0.8112, 0.25, 0.337], ["Te", "2e", 0.427, 0.25, 0.6492], ["Te", "2e", 0.769, 0.25, 0.0556], ["Te", "2e", 0.9234, 0.25, 0.6329]], "relaxed_in": "r²SCAN+rVV10", "starting_structure": "a calculated one from the Open Quantum Materials Database"}, "ground_state": {"method": "r²SCAN+rVV10", "program": "dft", "energy_above_hull_meV_per_atom": 38, "magnetic_order": "none"}, "notes_on_the_results": {"notes": ["Where the asymmetry is near 1, Vzz's sign and axis say little."]}, "run_times": {"this_property": ["r²SCAN+rVV10 single point with electric field gradients (12 atoms, 120 k-points): 11 s on 16 vCPUs (Intel Xeon)."]}}